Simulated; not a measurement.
{"formula": "KMnCl3", "space_group": "P4/mbm", "property": "magnetic ordering temperature, exchange couplings and magnons", "method": {"name": "r²SCAN+U (U = 1.7 eV on Mn) fit to collinear orders' energies, with a classical Monte Carlo", "program": "The DFT code and UppASD 6.0.2", "known_error": "On oxides and fluorides with a U it was mostly too low, and came within a quarter of the measured ordering temperature for 7 of 9 in our first test but only 1 of 11 in a second, where it gave 0.1 to 2 times the measured one, and it was far too high for a ferromagnetic iodide."}, "notes": ["The couplings are from the energies of collinear orders, with the relaxed crystal held. 14 runs were made, in cells of up to 20 atoms. The k-meshes have 24 to 48 points.", "The magnons are from linear spin-wave theory without anisotropy.", "The Curie–Weiss temperature is much rougher than an ordering temperature, and can have the wrong sign where couplings compete.", "A coupling's neighbours are the number of such pairs that an atom of its first site has, on average.", "With the same couplings, quantum spins S would have mean-field and Curie–Weiss temperatures (S + 1)/S times as large as these classical ones.", "With a U the couplings and magnons may still be too strong. Classical spins order too low, which can hide that in the temperature.", "The remaining notes are on the crystal's structure and ground state.", "In our tests on five chlorides and bromides, the gap in r²SCAN with a U was up to 1.5 eV too narrow.", "r²SCAN+U can choose the wrong magnetic order, or give one to a crystal that really has none."], "caution": "The crystal's structure or ground state is in some doubt; see the notes after the results.", "structure": {"cell": {"a": 6.979, "c": 5.142}, "sites": [["K", "2c", 0, 0.5, 0.5], ["Mn", "2a", 0, 0, 0], ["Cl", "2b", 0, 0, 0.5], ["Cl", "4g", 0.1939, 0.6939, 0]], "relaxed_in": "r²SCAN+U (U = 1.7 eV on Mn)", "starting_structure": "a calculated one from the Materials Cloud three-dimensional crystals database, as copied in the data set Massive Atomic Diversity"}, "values": {"neel_temperature_K": 84, "mean_field_temperature_K": 123, "curie_weiss_temperature_K": -146, "model_keeps_the_order": true, "magnon_bandwidth_meV": 13, "fastest_magnon_speed_km_per_s": 5.9, "mean_spins_with_what_they_induce_μB": {"Mn": 5.0}, "chief_couplings": [{"pair": "Mn–Mn", "distance_Å": 4.93, "neighbours": 4, "spins": "opposed", "J_meV": -5.61}, {"pair": "Mn–Mn", "distance_Å": 5.14, "neighbours": 2, "spins": "opposed", "J_meV": -6.14}, {"pair": "Mn–Mn", "distance_Å": 6.98, "neighbours": 4, "spins": "parallel", "J_meV": -0.26}, {"pair": "Mn–Mn", "distance_Å": 7.13, "neighbours": 8, "spins": "parallel", "J_meV": -0.25}]}, "measured": ["Measured on KMnCl3 (phase not stated): Curie-Weiss temperature -74 K (fit between 18 and 300 C, magnetic susceptibility).", "Measured on KMnCl3 (tetragonal): Curie-Weiss temperature -122 K.", "Measured on KMnCl3 (phase not stated): Néel temperature 100 K (magnetic resonance).", "Measured on Cl3KMn (Pnma): Néel temperature 100 K (roughly)."], "ground_state": {"method": "r²SCAN+U", "program": "dft", "energy_above_hull_meV_per_atom": 10, "magnetic_order": "antiferromagnetic"}, "notes_on_the_results": {"notes": ["They are fitted to E = −Σ J e·e over pairs of unit vectors, so a positive J favours parallel spins. There are 5 couplings, out to 8.7 Å, which take in those of longer bonds. Of the couplings, 1 is too small to tell from none, and taken as none. The fit misses the energies by 0.11 meV per spin, where those energies span 35 meV per spin.", "All of one atom's couplings add up to: Mn +31.7 meV. In such a sum each counts as positive where it favours this order. In the model, parallel spins lie 35 meV per spin above this order, with the structure held.", "In the model this order is stable against every small turn, so no spiral, canting or other order lies lower.", "The remaining notes are on the crystal's structure and ground state.", "The crystal lies 10 meV per atom above another structure of this formula, one from the Materials Project in space group Pnma."]}, "run_times": {"this_property": ["r²SCAN+U single point, 14 runs (spin-polarised): from 6 s (10 atoms, 48 k-points) to 35 s (20 atoms, 24 k-points) on 4 vCPUs (AMD EPYC), summing to 3.5 min.", "UppASD, classical Heisenberg Monte Carlo temperature scan with the model's ground state and spin waves (4 spins and 36 couplings per cell, supercells of some thousands of spins): 21 s on 16 vCPUs (AMD EPYC).", "Together these used 20 vCPU-minutes."]}}